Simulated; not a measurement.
{"formula": "FeSb3", "space_group": "Im-3", "property": "Bader charges", "method": {"name": "r²SCAN, with Bader's analysis of the density", "program": "our DFT code", "known_error": "In our tests on over 100 crystals, our DFT code's and VASP's mean charges of an element differed by 0.01 e in the median, and by about 0.3 e at most, in perchlorates, where our DFT code's match a calculation with all the electrons."}, "notes": ["A Bader charge is not an oxidation state: in a salt it's usually smaller, and in an alloy it also counts how the atoms share the space.", "Our own script averages the atoms' charges, and gives any maximum of the density on a bond between two like atoms of a non-metal or metalloid to those atoms.", "Electrons between the atoms, as in an electride, count as an atom's unless the density has a maximum there.", "The values leave out spin–orbit coupling.", "The remaining notes are on the crystal's structure and ground state.", "r²SCAN puts the magnetic metals Cr, Fe and Co too low in energy beside many of their compounds, so one that has been made can seem unstable, most of all where that element is among its competing phases.", "r²SCAN can give a metal moments that are too large, or that the real one lacks, and can choose the wrong order."], "caution": "The crystal's structure or ground state is in some doubt; see the notes after the results.", "values": {"mean_charges_e": {"Fe": 0.08, "Sb": -0.03}, "mean_basin_volumes_Å3": {"Fe": 13.7, "Sb": 27.7}}, "structure": {"cell": {"a": 9.2}, "sites": [["Fe", "8c", 0.25, 0.25, 0.25], ["Sb", "24g", 0, 0.1575, 0.338]], "relaxed_in": "r²SCAN", "starting_structure": "a calculated one from the Materials Project"}, "ground_state": {"method": "r²SCAN", "program": "our DFT code", "energy_above_hull_meV_per_atom": 49, "magnetic_order": "antiferromagnetic"}, "notes_on_the_results": {"notes": ["The remaining notes are on the crystal's structure and ground state.", "The ground state's bands, in r²SCAN, touch or overlap only slightly, and that functional can close a real gap."]}, "run_times": {"this_property": ["Our DFT code, r²SCAN single point with Bader charges (32 atoms, 128 k-points, spin-polarised): 53 s on 16 vCPUs (AMD EPYC)."]}}